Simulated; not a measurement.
{"formula": "RbCuTeBr6", "space_group": "C2", "property": "effective masses", "method": {"name": "r²SCAN+rVV10 without spin–orbit coupling or phonons, as the bare bands' conductivity masses, averaged over each edge's carriers at 300 K", "program": "The DFT code and BoltzTraP2 26.3.1"}, "notes": ["A carrier's mass is the harmonic mean over directions.", "The distance to the next band is the least at one k-point, among the states within 0.1 eV of the edge.", "Spin–orbit coupling on its heavy atoms can change the masses markedly.", "Values are capped at 50 mₑ. A heavier mass is only rough, and the interpolation's noise can make it far too light.", "Coordinates of k are in the reciprocal axes of the conventional cell.", "The remaining notes are on the crystal's structure and ground state.", "r²SCAN binds monovalent Cu in halides too weakly against divalent Cu and the metal, by 0.3 to 0.5 eV for each Cu atom in our tests against measurement. So it makes the real CuCl, CuBr and CuI unstable, and halides with less Cu too stable.", "r²SCAN+rVV10 puts Cu's and Ag's filled d levels too high, so such a compound's gap is typically 1 to 2 eV too narrow, and can close.", "With spin–orbit coupling a gap in r²SCAN+rVV10 is usually too narrow, so it needn't be nearer the real one than the gap without."], "caution": "Some of these results are doubtful; see the notes after them.", "structure": {"cell": {"a": 6.74, "b": 13.039, "c": 7.103, "beta": 97.56}, "sites": [["Rb", "2a", 0, 0, 0], ["Cu", "2b", 0, 0.406, 0.5], ["Te", "2b", 0, 0.6961, 0.5], ["Br", "4c", 0.162, 0.533, 0.3121], ["Br", "4c", 0.2161, 0.2177, 0.1996], ["Br", "4c", 0.227, 0.8251, 0.3111]], "relaxed_in": "r²SCAN+rVV10", "starting_structure": "a calculated one from the Alexandria database"}, "values": {"electron_mass_mₑ": 3.9, "electron_masses_by_direction_mₑ": {"at 5° from [10−1]": 3.4, "along b": 4.2, "at 2° from [101]": 4.3}, "electron_density_of_states_mass_mₑ": 6.1, "effective_density_of_conduction_states_at_300_K_per_cm3": 3.8e+20, "conduction_bottom_at": "near k = (0.22, 0, −0.22)", "distance_to_the_next_conduction_band_eV": 0.09, "hole_mass_mₑ": 13, "hole_masses_by_direction_mₑ": {"at 3° from a": 7.8, "along b": 12, "at 3° from the normal to the ab plane": "over 50"}, "hole_density_of_states_mass_mₑ": 16, "effective_density_of_valence_states_at_300_K_per_cm3": 1.7e+21, "valence_top_at": "Γ", "distance_to_the_next_valence_band_eV": 0.01}, "ground_state": {"method": "r²SCAN+rVV10", "program": "dft", "energy_above_hull_meV_per_atom": 78, "magnetic_order": "none"}, "notes_on_the_results": {"notes": ["Holes, whose edge lies at Γ: 7.75 mₑ at 3° from a, 11.9 along b and 50 at 3° from the normal to the ab plane, with a harmonic mean of 12.9. Their density-of-states mass, with all bands and valleys, is 16.3 mₑ. At the edge's own wavevector, the next band lies 0.07 eV lower. Among the states within 0.1 eV of the edge, that vertical distance falls to about 0.01 eV.", "HSE06 puts the valence top near k = (0.33, 1, −0.5), so the holes' masses may differ from these.", "With spin–orbit coupling the valence top is at a point near k = (0.06, 0, −0.22), so the holes' masses may differ from these."], "on_the_method": {"known_error": "We have no test on bands as narrow as its electrons' and holes', whose masses depend strongly on the functional, and whose real carriers often hop as small polarons."}}, "run_times": {"this_property": ["r²SCAN+rVV10 single point with band energies, 5 runs (9 atoms, 36 k-points): from 20 s (bands at 98 k-points) to 37 s (bands at 320 k-points) on 16 vCPUs (Intel Xeon), summing to 2.1 min.", "r²SCAN+rVV10 single point with band energies (9 atoms, 36 k-points, bands at 2 k-points): 19 s on 4 vCPUs (Intel Xeon).", "BoltzTraP2, band interpolation and Boltzmann transport (9 atoms, 6 bands, 414 irreducible k-points): 7 s on 4 vCPUs (Intel Xeon).", "Together these used 36 vCPU-minutes."]}}